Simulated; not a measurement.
{"formula": "Sc2MnCo2", "space_group": "Immm", "property": "electric field gradients and quadrupole couplings", "method": {"name": "r²SCAN", "program": "dft", "known_error": "In our tests on 74 crystals, none a known magnet or with a U, 83 quadrupole couplings lay typically 10% from the measured ones, but small ones can be far off, and in four salts with nearly degenerate d orbitals Fe's Mössbauer splittings were mostly 1.6 to 3 times too large."}, "notes": ["The gradients are for atoms at rest. Vzz is the tensor's principal value of largest size. A coupling is the size of eQVzz/h, for the isotope's tabulated quadrupole moment Q (Stone, IAEA, INDC(NDS)-0833, 2021).", "The gradients are those of the magnetic state, whose order, uneven filling of the orbitals or slight distortion can give a site a gradient or an asymmetry that the structure's symmetry forbids. Where it makes a site's atoms differ, the largest is given. An NQR line leaves out the hyperfine field of that order, which would split it.", "The remaining notes are on the crystal's structure and ground state.", "r²SCAN puts the magnetic metals Cr, Fe and Co too low in energy beside many of their compounds, so one that has been made can seem unstable, most of all where that element is among its competing phases.", "r²SCAN can give a metal moments that are too large, or that the real one lacks, and can choose the wrong order."], "caution": "Some of these results are doubtful; see the notes after them.", "values": {"sites": {"Sc": {"Vzz_1e21_V_per_m2": -2.95, "asymmetry": 0.04, "Vzz_axis": "along c", "isotope": "45Sc", "quadrupole_coupling_size_MHz": 15.7, "highest_NQR_line_MHz": 3.36}, "Mn": {"Vzz_1e21_V_per_m2": 7.78, "asymmetry": 0.01, "isotope": "55Mn", "quadrupole_coupling_size_MHz": 62.0, "highest_NQR_line_MHz": 18.6}, "Co": {"Vzz_1e21_V_per_m2": 1.06, "asymmetry": 0.92, "isotope": "59Co", "quadrupole_coupling_size_MHz": 10.8, "highest_NQR_line_MHz": 2.09}}}, "structure": {"cell": {"a": 3.894, "b": 5.211, "c": 7.827}, "sites": [["Sc", "4i", 0, 0, 0.2937], ["Mn", "2b", 0, 0.5, 0.5], ["Co", "4g", 0, 0.2828, 0]], "relaxed_in": "r²SCAN", "starting_structure": "a calculated one from the Alexandria database"}, "ground_state": {"method": "r²SCAN", "program": "dft", "energy_above_hull_meV_per_atom": 87, "magnetic_order": "ferromagnetic"}, "notes_on_the_results": {"notes": ["At Mn and Co, a coarser mesh of k-points may change the gradient by up to a quarter, or by 0.04 × 10²¹ V/m² where it is small.", "Where the asymmetry is near 1, Vzz's sign and axis say little."]}, "run_times": {"this_property": ["r²SCAN single point with electric field gradients, 2 runs (5 atoms, spin-polarised): 38 s (2,304 k-points) and 86 s (6,144 k-points) on 16 vCPUs (AMD EPYC)."]}}